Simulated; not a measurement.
{"formula": "GaZrBr7", "space_group": "Pc", "property": "refractive index and optical absorption", "method": {"name": "r²SCAN+rVV10 by independent particles, moved to HSE06's gap, without excitons, local fields, phonons or spin–orbit coupling", "program": "dft", "known_error": "In our tests on 54 crystals with direct gaps over 1.2 eV, it missed the refractive index measured below the gap by 3% on average, while Abbe numbers were about a quarter too high, and absorption near the edge was often only half the measured."}, "notes": ["Local fields would lower the index and the absorption most for light polarised perpendicular to its chains.", "The onsets rest on HSE06's gap, which is too narrow in such halides, and leave out excitons, which lower a real edge and so take back part of that error. In our tests on five, that gap lay from 1.5 eV under the measured edge of absorption to 0.3 above it.", "Coordinates of k are in the reciprocal axes of the conventional cell.", "The remaining notes are on the crystal's structure and ground state.", "The gap of a halide in r²SCAN+rVV10 is typically 25 to 35% too narrow, by our tests."], "caution": "Some of these results are doubtful; see the notes after them.", "structure": {"cell": {"a": 6.729, "b": 6.235, "c": 15.298, "beta": 89.42}, "sites": [["Ga", "2a", 0, -0.1065, 0], ["Zr", "2a", 0.2104, 0.3092, 0.1506], ["Br", "2a", 0.0172, 0.484, 0.5025], ["Br", "2a", 0.0088, 0.466, 0.7512], ["Br", "2a", 0.3234, 0.048, 0.0055], ["Br", "2a", 0.3542, 0.0488, 0.2552], ["Br", "2a", 0.506, 0.4618, 0.6206], ["Br", "2a", 0.8196, -0.0078, 0.8822], ["Br", "2a", 0.8679, 0.0438, 0.131]], "relaxed_in": "r²SCAN+rVV10", "starting_structure": "a calculated one from the Open Quantum Materials Database"}, "values": {"refractive_index_at_long_wavelengths": 1.9, "electronic_permittivity": 3.6, "refractive_index_at_589_nm": 1.96, "refractive_index_at_589_nm_by_polarisation": {"at 25° from c": 1.93, "at 25° from a": 1.97, "along b": 2.0}, "birefringence_at_long_wavelengths": 0.051, "birefringence_at_589_nm": 0.067, "abbe_number": 18, "onset_of_direct_absorption_at_1_per_μm_eV": 4.13, "onset_above_band_gap_eV": 0.07, "onset_of_direct_absorption_at_10_per_μm_eV": 4.22, "direct_absorption_at_589_nm_per_μm": 0, "efficiency_of_an_ideal_solar_cell_0.5_μm_thick_by_direct_absorption_percent": 0.0}, "ground_state": {"method": "r²SCAN+rVV10", "program": "dft", "energy_above_hull_meV_per_atom": 29, "magnetic_order": "none"}, "notes_on_the_results": {"notes": ["Every transition is moved up by 0.74 eV, which makes the least direct gap 4.06 eV, as in HSE06. That is also its band gap.", "The transition across r²SCAN+rVV10's least direct gap, at the zone-boundary point k = (0.5, 0, 0), is weak: its Kane energy 2|p|²/m is 0.01 eV, as a mean over polarisations. The first transition at that point whose mean Kane energy is 1 eV or more lies 1.13 eV higher.", "The polarisations' onsets lie close together: their spread, from where one reaches 1 per μm to where all do, is 0.03 eV.", "Up to 11 eV, the mean ε₂, smoothed by 0.1 eV, has 5 peaks, of which the lowest in energy and the most prominent are 4.6 at 4.6 eV, 3.5 at 5.3 eV, 2.9 at 6.2 eV and 4.1 at 7.7 eV.", "Spin–orbit coupling, which is left out, narrows the band gap by 0.07 eV, and may move the onsets by as much.", "The remaining notes are on the crystal's structure and ground state.", "The crystal's relaxation moved far from the starting structure."]}, "run_times": {"this_property": ["HSE06 single point with band energies (18 atoms, 8 k-points, bands at 6 k-points): 40 s on 16 vCPUs (Intel Xeon).", "r²SCAN+rVV10 single point with independent-particle optics (18 atoms, 32 k-points, 16-point k-mesh for the optics, 193 bands, k·p interpolation between the k-points): 59 s on 16 vCPUs (Intel Xeon).", "r²SCAN+rVV10 single point with independent-particle optics (18 atoms, 32 k-points, 1 k-point for the optics, 54 empty bands): 40 s on 16 vCPUs (Intel Xeon).", "Together these used 37 vCPU-minutes."]}}